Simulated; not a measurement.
{"formula": "Ti5ZnIn2", "space_group": "I4/mmm", "property": "altermagnetism and spin splitting", "method": {"name": "r²SCAN", "program": "dft", "known_error": "Its classing of a given order agreed with a second analysis for all 137 antiferromagnets in our tests, so it is as sure as the calculated order and structure."}, "notes": ["In the calculated order, spins are opposed in all of the Ti1–Ti2 pairs at 2.86 Å and in none of the Ti2–Ti2 pairs at 2.89 Å. An element's sites are numbered as they come in the structure. The real crystal's pattern can be another.", "The remaining notes are on the crystal's structure and ground state.", "r²SCAN can give a metal moments that are too large, or that the real one lacks, and can choose the wrong order."], "caution": "The crystal's structure or ground state is in some doubt; see the notes after the results.", "values": {"is_altermagnet": false, "largest_spin_moment_within_a_sphere_μB": 0.64}, "structure": {"cell": {"a": 4.082, "c": 17.103}, "sites": [["Ti", "2a", 0, 0, 0], ["Ti", "8g", 0, 0.5, 0.1173], ["Zn", "2b", 0, 0, 0.5], ["In", "4e", 0, 0, 0.2499]], "relaxed_in": "r²SCAN", "starting_structure": "a calculated one from the Alexandria database"}, "ground_state": {"method": "r²SCAN", "program": "dft", "energy_above_hull_meV_per_atom": 68, "magnetic_order": "antiferromagnetic", "kind_of_order_is_decided_in_this_method": false}, "notes_on_the_results": {"notes": ["It isn't an altermagnet, since a translation takes one spin's atoms to the other's, which makes the two spins' bands the same at every k-point. None of the orders that were searched is one.", "The remaining notes are on the crystal's structure and ground state.", "The magnetic order is undecided, since the lowest states are too close to rank with confidence."]}}